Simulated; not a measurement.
{"formula": "In4As3P", "space_group": "Pmm2", "property": "point defect", "of": {"defect": "P on In's site", "site": ["In", "1a", 0, 0, 0]}, "method": {"name": "HSE06 supercell at one k-point, with the atoms held where r²SCAN+rVV10 left them after a search in PBEsol, and corrected for its size", "program": "VASP 6.6.1, with our DFT code for the band gap and the permittivities, and pydefect 0.10.1 for the correction", "known_error": "This sort of defect wasn't checked systematically, but donors' levels deeper than 0.1 eV were 0.3 eV from measured ones on average, and anion vacancies' 0.5 eV."}, "notes": ["A shallow level's depth isn't the hybrid's own, since the model takes its mass and permittivity from the study in r²SCAN."], "caution": "Some of these results are doubtful; see the notes after them.", "structure": {"cell": {"a": 4.264, "b": 8.531, "c": 6.032}, "sites": [["In", "1a", 0, 0, 0], ["In", "1b", 0, 0.5, 0.0151], ["In", "2h", 0.5, 0.2559, 0.4998], ["As", "1c", 0.5, 0, 0.2544], ["As", "2g", 0, 0.2536, 0.7538], ["P", "1d", 0.5, 0.5, 0.2532]], "relaxed_in": "r²SCAN+rVV10", "starting_structure": "a calculated one from the Materials Project"}, "values": {"host_band_gap_eV": 0.64, "stable_charges": [2, 1, 0], "transition_levels": [{"charges": "+2/+1", "above_valence_band_eV": 0.62, "below_conduction_band_eV": 0.02, "kind": "shallow donor"}, {"charges": "+1/0", "above_valence_band_eV": 0.64, "below_conduction_band_eV": 0.0, "kind": "shallow donor"}]}, "ground_state": {"method": "r²SCAN+rVV10", "program": "our DFT code", "energy_above_hull_meV_per_atom": 2, "magnetic_order": "none"}, "notes_on_the_results": {"notes": ["Charges from +2 to −4 were calculated, in a supercell of 48 atoms whose images lie 10.4 Å apart. There, at one mean-value k-point, away from Γ, VASP relaxed 30 defect structures with PBEsol, and then, with r²SCAN+rVV10, the best at each charge that the defect held. A relaxation stops, often at its first step in the second functional, once it is predicted to gain under 4 meV more in the first or 8 meV in the second, and that gain is counted. One that runs out of steps may have up to 50 meV left. The size correction (after Kumagai and Oba) uses a static permittivity of 13.7 to 14.4 by axis, from our DFT code's perturbation theory with r²SCAN. That functional gives this crystal a direct gap of only 0.36 eV, so the permittivity is a rough one, from a coarse k-mesh that avoids the points of high symmetry. Of three sites it is on the one that is lowest at a charge of +2, by 0.05 and 0.09 eV in PBEsol. Its other charges were started only there, and on another site its levels may differ.", "VASP then ran HSE06 on three of the defect's structures and on the perfect cell, with the atoms held. Those are the states that were stable in r²SCAN or might become so, and the hybrid hasn't tested any other charge. The valence-band top is the perfect cell's highest level, moved by r²SCAN's step from its k-point to the true top, and the gap of 0.6 eV is HSE06's by our DFT code.", "As the Fermi level rises through the gap, the defect's charge goes from +2 to +1, then 0. (+2/+1) is shallow: no deeper state of its electron was found, and a hydrogen-like model with a calculated band mass of 0.057 free-electron masses binds it by roughly 0.016 eV. (+1/0) is shallow: no deeper state of its electron was found, and a hydrogen-like model with a calculated band mass of 0.057 free-electron masses binds it by under 0.01 eV. No negative state was found to be stable in the gap.", "Counting from the valence-band top, the study from r²SCAN+rVV10's energies, in the same gap, has (+2/+1) at 0.60 eV; (+1/0) not settled.", "At a charge of +2, it has 4 As at 2.38 Å, where In had 4 As at 2.63 Å.", "With so narrow a gap in r²SCAN the bands are far from parabolic, so the band mass is rough, and so is a shallow level's depth. Only the nearest neighbours are listed, so longer bonds may be left out.", "The remaining notes are on the crystal's structure and ground state.", "In r²SCAN+rVV10, a gap as narrow as this crystal's is often half the real one, or less."]}, "run_times": {"this_property": ["Our DFT code, r²SCAN single point, 2 runs (8 atoms): 10 s (54 k-points) and 20 s (180 k-points) on 4 vCPUs (AMD EPYC).", "Our DFT code, r²SCAN single point with band energies (8 atoms, 108 k-points, bands at 135 k-points): 10 s on 16 vCPUs (AMD EPYC).", "Our DFT code, r²SCAN single point with band energies, 3 runs (8 atoms, 108 k-points): from 10 s (bands at 4 k-points) to 14 s (bands at 17 k-points) on 4 vCPUs (AMD EPYC), summing to 35 s.", "Our DFT code, HSE06 single point with band energies (8 atoms, 108 k-points, bands at 3 k-points): 2.3 min on 16 vCPUs (AMD EPYC).", "Our DFT code, r²SCAN DFPT permittivity and Born charges with their ground state (8 atoms, 54 k-points): 87 s on 16 vCPUs (AMD EPYC).", "Our DFT code, r²SCAN DFPT Γ-point phonons with their ground state (8 atoms, 54 k-points): 7.7 min on 16 vCPUs (AMD EPYC).", "pydefect, finite-size charge corrections, 33 runs: 1 to 4 s each on 4 vCPUs (AMD EPYC), summing to 80 s.", "Its runs, timed or not, include those on the perfect crystal, and the semilocal search for the defect's structures."]}}